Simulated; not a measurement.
{"conductor": "NiSi (MnP type)", "space_group": "Pnma", "boundary": "(011) twin boundary", "disorientation_deg": 62, "guest": "Mo in place of Si", "series": ["The resistance that guests add to the (011) twin boundary of NiSi (MnP type)", "The resistance that Mo adds to conductors' grain boundaries"], "method": "Landauer transmission at zero bias between two semi-infinite perfect crystals, from plane-wave PAW DFT in our DFT code, in r²SCAN, PBEsol and LAK (the meta-GGA of Lebeda, Aschebrock and Kümmel), all on one structure. The junction's potential comes from a slab of 140 atoms, with about 15 Å or more of each crystal, k-points that span 38 Å or more, a Gaussian smearing of 0.1 eV and no search for lower electronic states. Each crystal's potential comes from a bulk run of its own. The plane waves fade out smoothly around 480 eV in r²SCAN, 360 eV in PBEsol and 570 eV in LAK. The conductance per area, G, is averaged over the electrons' energies at 300 K, with the atoms at rest, and is summed over 736 inequivalent k-points in r²SCAN, which the program refined. With G₁ and G₂ the perfect crystals' ballistic conductances, the specific resistance is 1/G − (1/G₁ + 1/G₂)/2, a formula that takes the arriving electrons' directions to be randomised. 1 fΩ m² is 10⁻¹⁵ Ω m². Those sizes and methods are of the cell with 3.01 guests per nm². The clean boundary has the same cutoffs, in its own repeat.", "structure_found_by": "The clean boundary is flat, ordered and at 0 K. 854 trials on interatomic potentials, ranked by the learned potential PET-MAD, proposed its forms, at the crystal's own composition. r²SCAN relaxed the best in a periodic bicrystal, whose boundaries are about 14 Å apart, and this is the lowest that ended soundly, or the simplest that ties with it. It was then set between two perfect crystals at r²SCAN's lattice, which were held at the offset of that bicrystal's grains, and r²SCAN relaxed the 20 Å between them again, in a slab with about 7 Å or more of each. At 1.51 guests per nm², a learned potential proposed the guest's sites, r²SCAN relaxed 7 of them, and the lowest sound one was taken. Each denser cell starts from that site in a smaller repeat, with no new search, so it needn't be the lowest form at its coverage, and whether it would form wasn't calculated. Every cell was relaxed as a bicrystal with guests at one of its two boundaries, whose grains could part and slide, and then between perfect crystals as the clean one was. The guests are an ordered array, and not a random one. The dilute guest had no moment over 0.1 μB, so no cell has spin.", "tests": "On 15 ordered grain boundaries in 11 conductors, 25 Å of each crystal in the slab changed the resistance by at most 0.5%. Relaxing a region about 10 Å thicker around each of those boundaries changed its resistance by at most 2%. As a second code, SIESTA with TBtrans repeated 200 of our smaller ordered boundaries in PBEsol, on the same structures and by the same formula. Of those, 95 had a guest, and 183 were drawn at random. It gave no result on 2 more. Our DFT code's whole resistance differed from SIESTA's by a median 1.3%, and by at most 20%. In seven null tests, in which the guest was the host's own atom in a shaken supercell, the resistance came within 1.5% of the clean boundary's, and our margin for a real change is twice that. Without the refined run, what the guests add in the main method moved by a median 0.2% of the clean boundary's resistance, and by at most 3%, in 51 cells of 19 cases. A null test at copper's coherent twin was then 3.6% off, so without that run the margin is 7% at a boundary that reflects under a tenth.", "lab_check": "We found no usable measurement of what a known amount of an impurity adds to a boundary's resistance. On elemental metals' clean boundaries this method missed its lab check, as in earlier studies, since real polycrystals resisted up to several times as much.", "the_dilute_site": {"about": "In r²SCAN, PBEsol and RPBE, on r²SCAN's structures, scaled to each method's lattice, at a fixed length and at 0 K. A negative energy favours the boundary over the guest's lowest such site in the bulk. In 20 tests, twice the area moved such an energy by about 0.04 eV on average (3 to 6% of the mean size), and by 0.2 eV at most. The lab check above isn't of these energies.", "sort": "in place of Si", "distance_from_the_boundary's_plane_A": 1.02, "segregation_energy_eV": {"r²SCAN": -0.02, "PBEsol": -0.01, "RPBE": -0.07}}, "by_coverage": [{"guests_per_nm2": 1.51, "guests'_spacing_along_their_rows_and_between_those_A": [8.3, 8.0], "doubts": ["Some of these results are doubtful; see the notes after them."], "results": {"r²SCAN": {"specific_resistance_fOhm_m2": 1.95, "conductance_per_fOhm_m2": 0.2683, "perfect_crystal's_ballistic_conductance_per_fOhm_m2": 0.563, "percent_of_channels_reflected": 52.4, "program's_estimate_of_the_k_sum's_error_in_the_conductance_percent": 0.8}, "PBEsol": {"specific_resistance_fOhm_m2": 1.93, "conductance_per_fOhm_m2": 0.2717, "perfect_crystal's_ballistic_conductance_per_fOhm_m2": 0.57, "percent_of_channels_reflected": 52.4, "program's_estimate_of_the_k_sum's_error_in_the_conductance_percent": 0.8}, "LAK": {"specific_resistance_fOhm_m2": 1.96, "conductance_per_fOhm_m2": 0.2668, "perfect_crystal's_ballistic_conductance_per_fOhm_m2": 0.559, "percent_of_channels_reflected": 52.3, "program's_estimate_of_the_k_sum's_error_in_the_conductance_percent": 0.8}}, "clean_boundary's_specific_resistance_fOhm_m2": {"r²SCAN": 1.84, "PBEsol": 1.78, "LAK": 1.89}, "added_resistance_fOhm_m2": {"r²SCAN": 0.11, "PBEsol": 0.15, "LAK": 0.08}, "added_as_percent_of_the_clean": {"r²SCAN": 6, "PBEsol": 8, "LAK": 4}, "agreement": "All 3 methods with a value have it raise the resistance, by 4% to 8%.", "in_r²SCAN": {"guest's_neighbours_within_1.25_times_its_shortest_bonds_A": {"Ni": [2.41, 2.46, 2.56, 2.65, 2.79, 2.85, 2.98], "Si": [2.54, 2.61, 2.76, 2.78]}, "widening_over_the_clean_boundary_A": 0.15, "grains'_slide_from_the_start_A": 0.36, "largest_change_in_a_distance_under_3.5_A_from_the_start_A": 0.21, "guest's_Bader_charge_e": 0.69}, "notes_on_the_results": {"doubts": ["From its start at the searched site the grains slid by 0.4 Å, and neighbours' distances changed by up to 0.2 Å. So the boundary has changed its form, and the added resistance includes that.", "In r²SCAN and PBEsol and LAK this cell or the clean one lacks the second, refined self-consistent run, so their difference is less sure."]}}, {"guests_per_nm2": 3.01, "guests'_spacing_along_their_rows_and_between_those_A": [5.1, 6.5], "doubts": ["Some of these results are doubtful; see the notes after them."], "results": {"r²SCAN": {"specific_resistance_fOhm_m2": 2.46, "conductance_per_fOhm_m2": 0.2361, "perfect_crystal's_ballistic_conductance_per_fOhm_m2": 0.564, "percent_of_channels_reflected": 58.1, "program's_estimate_of_the_k_sum's_error_in_the_conductance_percent": 0.7}, "PBEsol": {"specific_resistance_fOhm_m2": 2.38, "conductance_per_fOhm_m2": 0.242, "perfect_crystal's_ballistic_conductance_per_fOhm_m2": 0.571, "percent_of_channels_reflected": 57.6, "program's_estimate_of_the_k_sum's_error_in_the_conductance_percent": 0.7}, "LAK": {"specific_resistance_fOhm_m2": 2.52, "conductance_per_fOhm_m2": 0.2321, "perfect_crystal's_ballistic_conductance_per_fOhm_m2": 0.56, "percent_of_channels_reflected": 58.6, "program's_estimate_of_the_k_sum's_error_in_the_conductance_percent": 0.7}}, "clean_boundary's_specific_resistance_fOhm_m2": {"r²SCAN": 1.84, "PBEsol": 1.78, "LAK": 1.89}, "added_resistance_fOhm_m2": {"r²SCAN": 0.62, "PBEsol": 0.6, "LAK": 0.64}, "added_as_percent_of_the_clean": {"r²SCAN": 34, "PBEsol": 34, "LAK": 34}, "agreement": "All 3 methods with a value have it raise the resistance, by 34%.", "in_r²SCAN": {"guest's_neighbours_within_1.25_times_its_shortest_bonds_A": {"Ni": [2.52, 2.55, 2.6, 2.65, 2.68, 2.7, 2.75], "Si": [2.58, 2.67, 2.68, 2.69, 2.72]}, "widening_over_the_clean_boundary_A": 0.18, "grains'_slide_from_the_start_A": 1.35, "largest_change_in_a_distance_under_3.5_A_from_the_start_A": 1.23, "guest's_Bader_charge_e": 0.66}, "notes_on_the_results": {"doubts": ["From its start at the searched site the grains slid by 1.4 Å, and neighbours' distances changed by up to 1.2 Å. So the boundary has changed its form, and the added resistance includes that.", "In r²SCAN and PBEsol and LAK this cell or the clean one lacks the second, refined self-consistent run, so their difference is less sure."]}}], "the_boundary": {"about": "In r²SCAN, for the clean boundary in the periodic bicrystal. A bond joins unlike atoms within 2.94 Å. An atom is disturbed if its neighbours lie, as a root mean square, over a tenth of the shortest bond from their places in either grain.", "lattice_constants_A": [5.111, 3.345, 5.569], "energy_J_m2": 0.279, "excess_volume_A3_per_A2": 0.04, "repeat's_area_A2": 33.2, "the_boundary's_plane_is": "a glide plane", "disturbed_atoms_per_nm2": 12.0, "net_bonds_missing_per_nm2": 0.0, "shortest_distances_A": {"bicrystal": {"Ni–Ni": 2.6, "Ni–Si": 2.22, "Si–Si": 2.59}, "bulk": {"Ni–Ni": 2.64, "Ni–Si": 2.26, "Si–Si": 2.65}}}, "structure_at_3.01_guests_per_nm2": {"guest's_place_among_the_atoms_between_counted_from_0": 24, "repeat_in_the_plane_A": [[5.111, 0.0, 0.0], [0.0, 6.4961, 0.0]], "lower_crystal": {"fills_the_heights_below_A": 4.313, "vectors_A": [[5.111, 0.0, 0.0], [0.0, 6.4961, 0.0], [0.0, 1.7221, 2.8673]], "atoms_A": [["Ni", -1.26, -0.577, 5.571], ["Ni", 1.217, 2.671, 5.571], ["Ni", 3.773, 2.088, 5.922], ["Ni", 1.296, -1.16, 5.922], ["Si", -0.385, 2.314, 3.835], ["Si", 0.342, 0.788, 6.702], ["Si", 2.898, -0.803, 7.658], ["Si", 2.17, 0.723, 4.791]]}, "atoms_between_A": [["Si", 2.893, 3.955, 4.791], ["Si", 2.17, 0.707, 4.793], ["Ni", 3.85, 5.896, 5.565], ["Ni", 1.216, 2.655, 5.57], ["Ni", 3.768, 2.071, 5.92], ["Ni", 1.296, 5.323, 5.924], ["Si", 0.33, 0.771, 6.702], ["Si", 4.737, 4.013, 6.701], ["Si", 2.903, 5.651, 7.657], ["Si", 2.155, 2.399, 7.665], ["Ni", 1.225, 4.351, 8.458], ["Ni", 3.844, 1.101, 8.46], ["Ni", 1.299, 0.523, 8.75], ["Ni", 3.774, 3.742, 8.772], ["Si", 4.704, 5.7, 9.532], ["Si", 0.32, 2.439, 9.596], ["Si", 2.216, 4.008, 10.537], ["Si", 2.941, 0.8, 10.584], ["Ni", 1.213, 5.957, 11.111], ["Ni", 3.883, 2.719, 11.49], ["Ni", 3.785, 5.357, 11.607], ["Ni", 1.297, 2.172, 11.619], ["Si", 0.458, 4.242, 12.484], ["Si", 4.86, 0.691, 12.648], ["Mo", 2.348, 0.48, 13.215], ["Si", 2.788, 3.108, 13.465], ["Ni", 4.076, 5.246, 14.229], ["Ni", 1.529, 4.674, 14.482], ["Ni", 4.089, 1.507, 14.728], ["Ni", 1.581, 2.15, 15.164], ["Si", 0.686, 0.12, 15.293], ["Si", 4.952, 3.548, 15.522], ["Si", 2.719, 5.343, 16.283], ["Si", 3.242, 2.16, 16.683], ["Ni", 1.536, 3.518, 17.257], ["Ni", 4.227, 0.195, 17.27], ["Ni", 1.629, 0.741, 17.462], ["Ni", 4.12, 4.041, 17.663], ["Si", 0.708, 5.368, 18.366], ["Si", 0.033, 2.089, 18.388], ["Si", 3.2, 0.489, 19.292], ["Si", 2.494, 3.761, 19.339], ["Ni", 4.192, 5.063, 20.111], ["Ni", 1.568, 1.803, 20.135], ["Ni", 4.12, 2.39, 20.451], ["Ni", 1.638, 5.637, 20.477], ["Si", 5.064, 0.444, 21.23], ["Si", 0.679, 3.696, 21.242], ["Si", 2.518, 2.064, 22.208], ["Si", 3.246, 5.313, 22.198], ["Ni", 1.563, 0.114, 22.985], ["Ni", 4.197, 3.368, 22.983], ["Ni", 1.639, 3.953, 23.325], ["Ni", 4.12, 0.705, 23.319], ["Si", 5.068, 5.254, 24.108], ["Si", 0.688, 2.005, 24.107]], "upper_crystal": {"fills_the_heights_above_A": 24.587, "vectors_A": [[-5.111, 0.0, 0.0], [0.0, -6.4961, 0.0], [0.0, -1.7221, 2.8673]], "atoms_A": [["Ni", 1.563, 6.638, 22.978], ["Ni", -0.914, 3.39, 22.978], ["Ni", -3.47, 3.973, 23.329], ["Ni", -0.993, 7.222, 23.329], ["Si", 0.688, 3.747, 21.242], ["Si", -0.04, 5.273, 24.109], ["Si", -2.595, 6.864, 25.065], ["Si", -1.867, 5.338, 22.198]]}}, "notes_on_the_results": {"doubts": ["In r²SCAN the guest hardly binds to this boundary, if at all, so it wouldn't gather there. Its site lies 1.0 Å from the plane."]}, "run_times": ["r²SCAN relaxation between two leads, in our DFT code (96 atoms): 15 s on one H200.", "r²SCAN relaxation of a bicrystal and its third vector, in our DFT code, 4 runs (80 to 160 atoms): 22 to 227 s each on 32 vCPUs (AMD EPYC, Intel Xeon).", "r²SCAN relaxation between two leads, in our DFT code, 2 runs (96 to 192 atoms): 114 to 796 s each on 32 vCPUs (Intel Xeon).", "r²SCAN transmission in our DFT code, 2 runs (140 to 280 atoms): 104 to 255 s each on one H100.", "PBEsol transmission in our DFT code, 2 runs (140 to 280 atoms): 124 to 295 s each on one H100.", "LAK transmission in our DFT code, 3 runs (140 to 280 atoms): 76 to 290 s each on one H100.", "r²SCAN transmission in our DFT code (140 atoms): 1,315 s on 32 vCPUs (AMD EPYC).", "PBEsol transmission in our DFT code (140 atoms): 1,301 s on 32 vCPUs (AMD EPYC 9755)."]}